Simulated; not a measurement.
{"material": "amorphous SiO₂/largely crystalline HfO₂ with an oxide layer of 50% Ac and 50% Ce, at 3.6×10¹⁴ cations/cm²", "family": "thinner and thicker dipole layers between amorphous silica and largely crystalline hafnia", "design": {"dopant": "Ce", "codopant": "Ac", "share": 50, "cations": 4}, "added_cations_1e14_per_cm2": {"Ac": 1.81, "Ce": 1.81}, "method": "Learned potentials made this structure. NEP89 quenched the two films, and PET-MAD relaxed them, and then, with every mass set to 25 u, melted the middle of the stack at 5000 K, held it at 3200 K for 4.5 ps, cooled it to 1400 K in 9 ps and then to 100 K, and relaxed it. r²SCAN at 500 eV (PAW, Γ point, dipole correction) then relaxed it for up to 12 steps, towards 0.12 eV/Å. Atoms tagged 0 stayed where the potentials put them, and those tagged 2 moved as one body. The undoped stacks' and crystalline oxides' values were calculated beforehand in the DFT code, with the same PAW files. A threshold shift is the vacuum step of a blank, which is the same stack with a layer of HfO₂, less this stack's. The blank's layer has as many cations as this one. What HSE06 adds to the blank is taken from a blank with eight. No cell was tested for whether bonds still join the silica to the hafnia.", "check_against_measurements": "At this dose the method failed its check. With La, Al and Y, mean shifts from the blank were 0.165 V off, where predicting no shift gives 0.166, though the three came out in the measured order. From the stack with no layer, which wasn't the check's zero, they were 0.05 V off. The measured values were interpolated or scaled from other doses, and the other elements and quantities are unchecked at this one. No measured shift was compared for Ac. No measured shift was compared for Ce.", "limits": "There is no silicon channel, gate metal or fixed charge, and the layer was put at the interface by hand. The potentials have no explicit long-range electrostatics. PET-MAD's energies favour large dipoles more than r²SCAN's do, so it probably exaggerates differences between layers. The slab's free faces can set its gap. The melt's height is fixed by an assumed volume for each oxide, which the added thickness mostly repeats.", "note": "This is one small glass. Its step scatters from glass to glass by 0.6 to 1.2 V, depending on the layer, so only the mean of many is a prediction. A state's shares are as the DFT code divides it among the atoms, and another division would give other shares.", "zero_of_the_shifts": "The blank only adds HfO₂ to HfO₂, which should shift nothing, yet its vacuum step lies 0.21 ± 0.05 V from that of the stack with no layer, for an unknown cause. So the zero of these shifts is unsure by about that much, and those from the blank were mostly more negative than the measured ones.", "threshold_shift_of_all_cells_V": {"mean": -0.385, "standard_error": 0.079, "cells": 124, "mean_from_the_stack_with_no_layer": -0.179}, "r2SCAN": {"vacuum_step_hafnia_less_silica_eV": -0.724, "slab_gap_eV": 0.456, "highest_filled_state_shares": {"Si": 0.0, "O": 0.94, "Hf": 0.04, "Ce": 0.01, "Ac": 0.0}, "lowest_empty_state_shares": {"Si": 0.0, "O": 0.05, "Hf": 0.0, "Ce": 0.95, "Ac": 0.0}, "threshold_shift_V": -0.808, "largest_force_left_eV_per_angstrom": 0.114, "dopants": {"Ac": {"effective_coordination_number": 4.76, "oxygen_bond_angstrom": 2.474, "share_of_its_oxygens_on_Si": 0.5, "share_of_its_oxygens_on_Hf": 0.6}, "Ce": {"effective_coordination_number": 5.28, "oxygen_bond_angstrom": 2.288, "share_of_its_oxygens_on_Si": 0.42, "share_of_its_oxygens_on_Hf": 0.67}}, "Si_O_Si_bridges": 42, "oxygens_on_one_Si": 12, "O_O_bonds": 0}, "structure_from_the_learned_potentials": {"cell_angstrom": [10.5, 10.5, 28.0], "elements": "Si O O Si O O O O O O O O O O Si O O O O Si O Si O Si O O O Si O O Si O Si Si O O O O O Si O O Si Si Si Si Si O O O O O O Si Si O O O Si Si Si Si O O O O O O Si Si O O O O Hf O O Hf Hf O O Hf O O O O O Hf Hf O O Hf Hf O O Hf O O O O O Hf O O O Hf Hf Hf O O Hf O O O Hf O O O O O O O O Hf O Hf Hf Hf Hf O O O O O O O O Hf Hf Hf Hf O O O O O Ce O O Ac Ce O O Ac O", "tags": "10011111001101001000000010101101100110010001010000011001001111001111100122122122222111111222112121112121222112121222112211221121211122121222111111111111111", "positions_angstrom": [[5.978, 5.495, 9.775], [6.033, 1.217, 6.248], [3.886, 8.082, 8.564], [3.657, 5.046, 11.691], [2.413, 1.804, 12.767], [10.435, 6.793, 11.579], [9.892, 0.607, 9.969], [6.592, 4.028, 10.121], [4.447, 2.524, 7.974], [1.002, 2.716, 5.211], [4.014, 3.481, 11.516], [7.767, 1.778, 11.006], [8.086, 0.843, 7.934], [1.506, 7.668, 9.704], [3.244, 1.565, 8.504], [6.092, 9.52, 7.78], [2.192, 5.469, 11.118], [9.304, 9.105, 7.983], [6.905, 5.936, 5.976], [1.547, 9.244, 5.815], [5.449, 5.414, 8.227], [9.769, 4.477, 8.444], [0.288, 3.91, 7.343], [2.596, 6.413, 5.938], [6.155, 9.26, 12.669], [10.462, 9.365, 5.536], [7.988, 9.756, 10.184], [6.982, 0.121, 6.95], [6.979, 2.516, 13.887], [4.738, 5.831, 10.77], [2.14, 1.703, 5.826], [8.393, 4.023, 12.069], [7.87, 3.827, 13.638], [4.805, 9.402, 8.751], [7.857, 9.764, 5.882], [9.021, 3.441, 9.427], [0.775, 5.951, 14.041], [8.753, 5.523, 7.753], [1.642, 5.239, 5.34], [3.411, 1.978, 11.55], [5.622, 3.816, 6.075], [9.032, 7.354, 5.919], [8.516, 5.862, 6.189], [8.706, 0.477, 11.162], [4.952, 2.414, 6.424], [2.538, 8.893, 13.783], [9.152, 8.893, 6.347], [4.192, 6.049, 5.918], [2.104, 0.169, 5.274], [2.278, 7.878, 5.233], [9.487, 4.816, 5.328], [2.818, 1.768, 10.036], [1.09, 8.401, 13.292], [5.515, 5.344, 6.591], [2.284, 7.912, 8.315], [5.166, 9.374, 10.322], [2.138, 6.531, 7.493], [2.01, 1.713, 7.462], [8.908, 10.335, 8.913], [0.074, 7.14, 13.191], [0.992, 6.299, 10.441], [7.951, 3.355, 10.658], [3.814, 0.082, 8.342], [1.738, 9.137, 7.418], [0.192, 5.368, 9.431], [8.831, 10.334, 12.586], [7.082, 6.64, 10.161], [4.671, 0.925, 11.835], [4.846, 9.803, 11.864], [0.465, 4.179, 5.753], [3.65, 2.209, 5.476], [3.486, 9.152, 12.481], [7.325, 10.157, 22.723], [2.077, 3.146, 22.74], [7.47, 6.176, 15.708], [2.077, 10.151, 22.728], [4.52, 6.643, 22.789], [2.973, 7.889, 18.916], [5.95, 3.146, 21.249], [9.764, 3.15, 22.786], [7.324, 3.153, 22.716], [0.704, 10.151, 21.256], [9.766, 6.653, 22.78], [3.298, 3.518, 18.076], [2.402, 10.144, 14.8], [8.622, 10.311, 18.96], [5.982, 3.162, 19.049], [7.33, 1.44, 18.66], [8.427, 4.821, 18.783], [2.077, 6.653, 22.739], [4.521, 3.141, 22.784], [0.706, 3.152, 21.265], [5.076, 4.812, 18.155], [1.633, 5.95, 16.639], [10.09, 4.901, 20.971], [0.06, 7.263, 17.364], [2.113, 8.399, 20.776], [4.591, 8.486, 17.909], [10.256, 4.795, 17.684], [3.744, 5.399, 13.255], [7.361, 8.4, 20.771], [0.158, 4.65, 15.567], [10.088, 8.402, 20.965], [6.12, 6.428, 19.124], [2.116, 4.903, 20.783], [8.619, 8.401, 22.353], [3.369, 1.394, 22.361], [9.971, 0.232, 17.558], [2.003, 8.473, 17.351], [7.363, 4.909, 20.767], [2.115, 1.555, 18.537], [4.52, 10.143, 22.787], [7.155, 4.879, 17.218], [9.766, 10.151, 22.779], [8.616, 1.401, 22.35], [7.36, 1.402, 20.765], [0.918, 10.45, 19.069], [3.276, 7.818, 14.822], [10.089, 1.404, 20.966], [4.833, 1.394, 20.965], [6.078, 10.296, 19.135], [7.117, 5.25, 13.997], [4.838, 4.897, 20.974], [3.369, 8.393, 22.362], [8.858, 6.925, 18.505], [3.092, 5.74, 15.086], [8.616, 4.901, 22.353], [3.784, 9.442, 16.354], [5.951, 10.147, 21.254], [0.984, 3.127, 19.25], [9.199, 3.747, 14.609], [3.417, 0.635, 17.324], [2.113, 1.406, 20.777], [4.837, 8.395, 20.971], [1.05, 6.74, 19.159], [7.326, 6.652, 22.732], [0.873, 1.61, 16.968], [0.707, 6.652, 21.262], [5.956, 6.647, 21.259], [3.372, 4.894, 22.367], [1.782, 4.811, 18.553], [8.679, 2.9, 18.892], [2.013, 3.927, 15.175], [8.121, 1.028, 16.787], [6.908, 7.963, 16.233], [5.075, 0.029, 15.285], [7.099, 8.456, 18.419], [3.516, 6.011, 18.764], [9.006, 7.527, 13.453], [3.226, 1.899, 14.944], [7.733, 7.91, 11.739], [4.652, 5.287, 16.214], [9.432, 6.34, 15.852], [7.299, 0.296, 14.59], [9.866, 9.001, 16.703]]}, "structure_after_r2SCAN": {"cell_angstrom": [10.5, 10.5, 28.0], "elements": "Si O O Si O O O O O O O O O O Si O O O O Si O Si O Si O O O Si O O Si O Si Si O O O O O Si O O Si Si Si Si Si O O O O O O Si Si O O O Si Si Si Si O O O O O O Si Si O O O O Hf O O Hf Hf O O Hf O O O O O Hf Hf O O Hf Hf O O Hf O O O O O Hf O O O Hf Hf Hf O O Hf O O O Hf O O O O O O O O Hf O Hf Hf Hf Hf O O O O O O O O Hf Hf Hf Hf O O O O O Ce O O Ac Ce O O Ac O", "tags": "10011111001101001000000010101101100110010001010000011001001111001111100122122122222111111222112121112121222112121222112211221121211122121222111111111111111", "positions_angstrom": [[5.96, 5.537, 9.761], [6.033, 1.217, 6.248], [3.886, 8.082, 8.564], [3.619, 5.203, 11.613], [2.397, 2.006, 12.673], [10.363, 7.012, 11.519], [9.877, 0.616, 9.961], [6.566, 4.077, 10.134], [4.447, 2.524, 7.974], [1.002, 2.716, 5.211], [3.98, 3.649, 11.398], [7.829, 1.896, 11.108], [8.086, 0.843, 7.934], [1.453, 7.73, 9.669], [3.244, 1.565, 8.504], [6.092, 9.52, 7.78], [2.136, 5.602, 11.092], [9.304, 9.105, 7.983], [6.905, 5.936, 5.976], [1.547, 9.244, 5.815], [5.449, 5.414, 8.227], [9.769, 4.477, 8.444], [0.288, 3.91, 7.343], [2.596, 6.413, 5.938], [6.086, 9.429, 12.648], [10.462, 9.365, 5.536], [7.947, 9.809, 10.212], [6.982, 0.121, 6.95], [6.893, 3.184, 13.805], [4.717, 5.977, 10.697], [2.14, 1.703, 5.826], [8.444, 4.323, 11.931], [7.758, 4.466, 13.435], [4.805, 9.402, 8.751], [7.857, 9.764, 5.882], [8.99, 3.43, 9.38], [0.841, 6.388, 13.918], [8.753, 5.523, 7.753], [1.642, 5.239, 5.34], [3.405, 2.139, 11.476], [5.622, 3.816, 6.075], [9.032, 7.354, 5.919], [8.516, 5.862, 6.189], [8.71, 0.534, 11.162], [4.952, 2.414, 6.424], [2.438, 9.309, 13.656], [9.152, 8.893, 6.347], [4.192, 6.049, 5.918], [2.104, 0.169, 5.274], [2.278, 7.878, 5.233], [9.487, 4.816, 5.328], [2.777, 1.834, 10.0], [0.982, 8.833, 13.133], [5.515, 5.344, 6.591], [2.284, 7.912, 8.315], [5.182, 9.413, 10.318], [2.138, 6.531, 7.493], [2.01, 1.713, 7.462], [8.889, 10.328, 8.924], [0.055, 7.508, 13.077], [0.91, 6.393, 10.426], [7.963, 3.45, 10.645], [3.814, 0.082, 8.342], [1.738, 9.137, 7.418], [0.131, 5.394, 9.466], [8.833, 10.452, 12.607], [7.072, 6.697, 10.128], [4.718, 1.128, 11.694], [4.81, 10.009, 11.795], [0.465, 4.179, 5.753], [3.65, 2.209, 5.476], [3.384, 9.475, 12.335], [7.429, 10.763, 22.525], [2.181, 3.752, 22.542], [7.721, 6.817, 15.305], [2.181, 10.757, 22.53], [4.624, 7.249, 22.592], [3.137, 8.449, 18.762], [6.054, 3.752, 21.051], [9.868, 3.756, 22.588], [7.428, 3.76, 22.519], [0.808, 10.758, 21.059], [9.87, 7.26, 22.582], [3.38, 4.056, 17.909], [2.33, 10.537, 14.689], [8.714, 10.933, 18.772], [6.102, 3.811, 18.814], [7.433, 2.069, 18.461], [8.389, 5.482, 18.568], [2.181, 7.26, 22.541], [4.625, 3.747, 22.586], [0.81, 3.759, 21.068], [5.168, 5.409, 17.885], [1.679, 6.489, 16.496], [10.194, 5.507, 20.773], [0.192, 7.895, 17.248], [2.217, 9.005, 20.579], [4.724, 8.994, 17.677], [10.287, 5.414, 17.57], [3.748, 5.613, 13.147], [7.465, 9.007, 20.574], [0.144, 5.205, 15.526], [10.192, 9.008, 20.767], [6.29, 6.981, 18.901], [2.22, 5.51, 20.586], [8.723, 9.008, 22.156], [3.473, 2.0, 22.164], [10.06, 0.861, 17.367], [2.11, 9.013, 17.226], [7.467, 5.515, 20.57], [2.223, 2.148, 18.369], [4.624, 10.75, 22.589], [7.255, 5.614, 16.884], [9.87, 10.758, 22.582], [8.72, 2.007, 22.153], [7.464, 2.008, 20.567], [0.987, 11.067, 18.874], [3.235, 8.236, 14.638], [10.193, 2.011, 20.769], [4.937, 2.001, 20.767], [6.18, 10.884, 18.92], [7.03, 5.984, 13.483], [4.942, 5.504, 20.776], [3.473, 8.999, 22.164], [8.969, 7.565, 18.39], [3.06, 6.187, 14.907], [8.72, 5.507, 22.156], [3.808, 9.921, 16.162], [6.055, 10.753, 21.056], [1.056, 3.705, 19.05], [8.962, 4.693, 14.538], [3.458, 1.106, 17.174], [2.217, 2.012, 20.579], [4.941, 9.001, 20.774], [1.196, 7.321, 18.995], [7.43, 7.259, 22.535], [1.0, 2.209, 16.748], [0.811, 7.258, 21.064], [6.06, 7.254, 21.061], [3.476, 5.501, 22.169], [1.877, 5.383, 18.386], [8.733, 3.551, 18.654], [1.927, 4.427, 15.081], [8.191, 1.602, 16.584], [7.113, 8.541, 15.919], [5.04, 0.517, 15.059], [7.254, 9.059, 18.206], [3.64, 6.572, 18.57], [8.955, 7.771, 13.401], [3.098, 2.377, 14.89], [7.48, 7.932, 11.801], [4.621, 5.739, 15.993], [9.631, 7.03, 15.737], [7.265, 0.849, 14.417], [9.974, 9.622, 16.565]]}, "run_times": ["melt and quench of 2 cells with the learned potential PET-MAD, 64 runs (155 atoms): 1,849 to 4,348 s each on 4 vCPUs (AMD EPYC, Intel Xeon).", "r²SCAN relaxation, 128 runs (155 atoms): 403 to 8,822 s each on 16 vCPUs (AMD EPYC, Intel Xeon).", "HSE06 single point, 4 runs (155 atoms): 722 to 1,228 s each on 16 vCPUs (AMD EPYC, Intel Xeon)."]}